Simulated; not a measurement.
{"film": "amorphous Ga–Zn oxide (Ga:Zn = 1:1)", "defect": "one or two trapped holes", "series": "Trapped holes in amorphous Ga–Zn oxide (Ga:Zn = 1:1), from site to site", "method": "Plane-wave PAW DFT in our DFT code, at the one k-point (¼, ¼, ¼) and at the film's own fixed lattice. r²SCAN found the structures, with the middle of a smooth cutoff at 330 eV in the searches and then at 540 eV. HSE06, DD-PBE0 and HISS are single points at those structures, at 510 eV. DD-PBE0 has 1/ε∞ = 0.306 of exact exchange, by the film's calculated ε∞, and HISS is a double range-separated hybrid. An even number of electrons was relaxed without spin, and then tested for a lower magnetic state in r²SCAN, but not in the hybrids. \"HSE06, relaxed\" is no single point, but has each structure converged again in HSE06. At each charge DFT relaxed starting structures about the site. Where a first round of those gave a form of the wanted sort, with an even number of electrons, a learned potential proposed more. The lowest form of that sort was taken, which needn't be the lowest in the cell. Where hops were searched, it then settled, step by step, into any lower minimum that it reaches with its charge kept, either over less than 0.2 eV or, if that minimum is no hop away, by a way no higher than its lowest hop. The film wasn't annealed about it. No atom comes or goes, and charge 0 is the perfect film. At +2 two O are bonded, as a peroxide. The first starts lay within about 3.5 Å of the chosen O, and were followed wherever they relaxed to. At +1 one hole is trapped, within 4.2 Å of the chosen O, and may lie on other atoms. A single hole counts as trapped if two atoms have at least 0.45 of its spin in r²SCAN, by Hirshfeld's moments. r²SCAN tends to spread a hole, and to distort the film too little about it. It may find none where a hybrid would, and the hybrids' single points may bind one too weakly. That, or a missed form, would make the correlation energy U too low. So a hole was also relaxed in HSE06 directly, with the metals pushed back from one O near the defect, and the spin set there. It began from r²SCAN's lowest minimum, or from the form with no hole, and r²SCAN's starts may include its result. In \"HSE06, relaxed\", levels and comparisons between sites take the lower of the two forms, unless that hole went over 4.2 Å away. Where it's over 0.1 eV the lower, those comparisons leave out the other methods' values that involve this charge, as a film's means always do. They leave out those values in every method where HSE06's hole didn't stay at the defect, and r²SCAN's lies over 0.2 eV above one that spread or went elsewhere. A formation energy has the Fermi level at the same method's conduction edge and has Kumagai and Oba's correction for a charge's images. A level (q/q′) is the Fermi level at which those charges' lowest forms tie. Unless they say otherwise, levels are counted from the same method's conduction edge in the perfect cell, with its atoms at rest, so a positive one is in the band. The valence edge is that cell's highest filled level, and a level under it means that the holes would rather be in the band. Two charges' forms may lie at different places, and what is calculated from both then includes the energy of that move. The edges are from a 2×2×2 mesh through Γ. Electrons that spread over more than a quarter of the atoms are the band's, and give no value. Atoms' charges and spins, lengths and harmonic wavenumbers are r²SCAN's, the last with all but the defect's own atoms held. A free energy adds the ideal gases, those atoms' modes and an O₂'s spin states, less the chosen O's three modes for each O of the film that those atoms include or replace, and no other change in the film's vibrations or edges. To see whether the glass itself had relaxed, each of r²SCAN's forms was undone and relaxed, which can miss a gain. A form one hop away wasn't, and may include one. It's the end of a hop that was recorded, and others may end lower. In, Ga and Zn count as bonded to O, F or N within 2.65, 2.35 and 2.5 Å, and to Cl within 0.35 more. Two anions are bonded within 2.1 Å, or 2.3 with Cl. A metal's count of O leaves out an added O₂. Its bond to O is broken or made if it passes that length by 0.15 Å on both sides. Coordinates are in Å from the middle of the defect's anions, or from the O that has most of a lone hole, as are a form's distances to the chosen site and to other forms. The film's change leaves out any atom that is added or taken out, with its bonds.", "film's_making": "The film is modelled by 8 cubic, periodic and stoichiometric cells of 162 atoms, with no surface and no hydrogen of their own. A learned potential cooled each from a melt, at 10 K/ps from 1,900 to 700 K, at no pressure. r²SCAN relaxed the cells to zero pressure, though a cube keeps a shear stress of about 1 GPa, and aged them: it put a vacancy (neutral, and +2) or a proton at each O, or a hydride beside each metal atom, relaxed, undid that and relaxed again, and kept any form that was over 0.04 eV lower with no O–O or metal–metal bond. A wider search can still find lower ones. A sputtered or ALD film isn't made so, and its structure may differ.", "known_errors": "At 30 sites of ten such defects in three compositions, r²SCAN's search was repeated with up to twice the starts and other random shakes. Of their 55 forms, 51 kept their energy within 0.05 eV. The other four differed by 0.3 to 0.5 eV (20 to 35% of r²SCAN's mean gap), two each way, so a search can miss a lower form. In cells four times as large, relaxed again in r²SCAN at the lower cutoff and with no new search, 55 formation energies moved by 0.13 eV, and 39 levels by 0.12 (root mean squares; both about 9% of that gap). Those of charged added O, of two holes and of two trapped electrons moved by up to 0.5. One lone hole spread further there. At the same structures, 16 r²SCAN levels differed in VASP by 0.04 eV, and 47 formation energies by 0.08 (root mean squares; 3 and 6% of that gap). From each method's conduction edge, 27 two-electron levels of added O, and of N, F or Cl in an O's place, lay on average 0.60 eV higher in r²SCAN than in the RPA with G₀W₀'s edge, and 0.42 higher in HSE06 (20 and 14% of G₀W₀'s gap). DD-PBE0's and HISS's differed from the RPA's by 2 and 4% of it (root mean squares).", "lab_check": "No energy or level of this defect in an amorphous film was compared with a measurement, so those and their trends with composition are unchecked. We found no sound measured energy of a peroxide of In, Ga or Zn. In crystals, the enthalpies of making Li₂O₂, SrO₂ and BaO₂ from their metals' oxides and O₂ were compared with measured ones, at 298 K and with r²SCAN's harmonic modes. HSE06's were too high by 0.29 eV for each added O (a root mean square; 49% of their size), which misses our bar of 0.2 eV, DD-PBE0's by 49%, HISS's by 41% and r²SCAN's by 27%. HSE06's changes between metals were off by 17% of the measured changes, within our bar of 50%. In crystalline β-Ga₂O₃ a spin resonance is put down to a hole that traps itself on one O, though that is disputed. r²SCAN's search found none there, which is a miss. HSE06's direct relaxation was added after that, and so doesn't count, but traps one, with its level 0.14 eV (3% of the gap) over the valence edge. HSE06's gap of amorphous InGaZnO₄ is 21% under measured ones, and DD-PBE0's and HISS's are 8 to 9% over.", "cell": {"atoms": "Ga36 Zn36 O90", "side_Å": 12.64, "film's_density_g/cm³": 5.17}, "site": "cell 4, site 102, an O that was chosen for having the largest share of its cell's highest filled level in r²SCAN", "that_O_in_the_perfect_film": {"its_metals_(and_how_many_O_each_has)": "Ga at 1.99 Å (5 O), Zn at 2.00 Å (6 O), Zn at 2.04 Å (4 O), Ga at 2.05 Å (5 O)", "Bader_charge_e": -1.32, "electron's_potential_energy_over_the_mean_at_O_eV": 0.81, "atoms_within_3.5_Å_of_it_xyz": "O 0.00 0.00 0.00; Ga 0.98 -1.37 -1.06; Zn -1.13 -1.45 0.81; Zn -0.32 2.00 0.21; Ga 1.52 0.04 1.37; Zn -0.62 0.98 -2.26; O 2.54 -0.15 -0.25; O 0.81 -1.67 1.79; O -0.57 -2.40 -1.03; O 1.05 1.91 1.61; O 0.64 -0.46 -2.64; O 0.57 2.39 -1.44; O -1.95 -0.20 2.14; Zn 2.25 1.39 -1.47; O -2.59 0.89 -1.85; O -2.05 2.75 0.45"}, "cell's_gap_eV": {"r²SCAN": 1.6, "HSE06": 2.83, "DD-PBE0": 4.1, "HISS": 3.76, "HSE06, relaxed": 2.86}, "calculated_static_permittivity_in_the_correction": 10.8, "charges": [{"charge": "+2", "starting_structures": "46, of which 5 shared their charge with a band, or had no bond to hold it", "it_is": "a peroxide ion", "bonds": ["O–O at 1.498 Å"], "its_anions": [{"atom": "O", "its_metals_(and_how_many_O_each_has)": "Ga at 2.09 Å (5 O), Ga at 2.18 Å (5 O), Zn at 2.29 Å (6 O)", "Bader_charge_e": -0.71}, {"atom": "O", "its_metals_(and_how_many_O_each_has)": "Zn at 1.97 Å (4 O), Zn at 2.03 Å (4 O), Zn at 2.07 Å (5 O)", "Bader_charge_e": -0.72}], "from_the_chosen_site_Å": 0.98, "film's_change": {"furthest_move": "O by 1.14 Å", "move_over_0.5_Å": "1 O and 3 Zn", "bonds_broken": "2 Zn–O", "bonds_made": "3 Zn–O"}, "atoms_within_3.5_Å_xyz": "O -0.12 -0.60 0.43; O 0.12 0.60 -0.43; Zn -1.02 -0.24 -1.94; Zn -0.34 2.11 0.76; Zn 2.08 0.54 -0.96; Ga 1.38 -0.68 1.89; Ga 0.91 -2.29 -0.49; O 0.88 1.19 2.11; O 2.36 -1.03 0.25; O 0.50 -1.45 -2.11; Zn -1.39 -2.28 1.33; O -2.85 0.05 -1.34; O -2.21 2.07 1.00; O -0.76 -3.10 -0.42; O 0.61 -2.45 2.03; O -0.55 1.30 -3.18; O -2.08 -0.99 2.64", "its_own_atoms'_wavenumbers_cm⁻¹": [810, 534, 456, 378, 354, 258], "formation_energy_eV": {"r²SCAN": 3.44, "HSE06": 4.0, "DD-PBE0": 5.17, "HISS": 5.14, "HSE06, relaxed": 4.01}, "of_which_the_images'_correction_in_r²SCAN_eV": 0.51}, {"charge": "+1", "starting_structures": "12, of which 12 spread the hole over many atoms", "no_form_in_r²SCAN": "r²SCAN found none here.", "the_hole_as_it_relaxed_in_HSE06_directly,_with_that_method's_lengths_and_spins": {"atoms_with_at_least_0.1_of_the_hole's_spin": [{"atom": "O", "its_metals_(and_how_many_O_each_has)": "Zn at 2.10 Å (4 O), Zn at 2.10 Å (6 O), Ga at 2.21 Å (5 O), Ga at 2.23 Å (5 O), Zn at 2.43 Å (5 O)", "spin": 0.62}, {"atom": "O", "its_metals_(and_how_many_O_each_has)": "Zn at 1.96 Å (6 O), Zn at 1.97 Å (4 O), Zn at 2.00 Å (4 O), Zn at 2.03 Å (5 O)", "spin": 0.11, "from_the_first_Å": 2.73}], "from_the_chosen_site_Å": 0.17, "from_the_other_charges'_forms_Å": {"+2": 0.9}, "film's_change": {"furthest_move": "Zn by 0.20 Å"}, "formation_energy_eV": {"HSE06, relaxed": 2.5}}}], "levels_from_the_conduction_edge_eV": {"(+2/0)": {"r²SCAN": -1.72, "HSE06": -2.0, "DD-PBE0": -2.59, "HISS": -2.57, "HSE06, relaxed": -2.01}, "(+2/+1)": {"HSE06, relaxed": -1.52}, "(+1/0)": {"HSE06, relaxed": -2.5}}, "those_levels_over_the_valence_edge_eV": {"(+2/0)": {"r²SCAN": -0.11, "HSE06": 0.83, "DD-PBE0": 1.51, "HISS": 1.19, "HSE06, relaxed": 0.85}, "(+2/+1)": {"HSE06, relaxed": 1.35}, "(+1/0)": {"HSE06, relaxed": 0.36}}, "correlation_energy_U,_the_second_electron's_level_less_the_first's_eV": {"HSE06, relaxed": -0.98}, "notes": ["In r²SCAN the level (+2/0) is under the valence edge, so that charge's holes would rather be in the band."], "note_on_the_runs": "A run of rough relaxations has up to four, with the time of all and the steps of the longest.", "run_times": ["rough r²SCAN relaxations of a search, in our DFT code, 31 runs (162 atoms): 142 to 1,712 s each on 4 vCPUs (AMD EPYC, Intel Xeon).", "relaxations with a learned potential, and not DFT (162 atoms): 5 s on one shared H100.", "r²SCAN relaxation and single point, in our DFT code (162 atoms): 306 s on 8 vCPUs (Intel Xeon).", "single points in HSE06, DD-PBE0, HISS, with the search for lower states, in our DFT code (162 atoms): 38 s on one H100.", "HSE06 relaxation and single point, in our DFT code, 2 runs (162 atoms): 22 to 58 s each on one H100.", "r²SCAN force constants by finite differences, in our DFT code, 2 runs (162 atoms): 368 to 987 s each on 8 vCPUs (Intel Xeon).", "r²SCAN relaxation and single point, in our DFT code (162 atoms): 13 s on one H200.", "rough r²SCAN relaxations of a search, in our DFT code (162 atoms): 8 s on one H200.", "single points in HSE06, DD-PBE0, HISS, with the search for lower states, in our DFT code (162 atoms): 40 s on one H200.", "HSE06 relaxation and single point, in our DFT code (162 atoms): 18 s on one H200.", "single points in r²SCAN, HSE06, DD-PBE0, HISS, with the search for lower states, in our DFT code (162 atoms): 104 s on one H200.", "single points in HSE06, with the search for lower states, in our DFT code (162 atoms): 31 s on one H200."]}